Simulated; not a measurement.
{"formula": "NbS3", "space_group": "P-1", "property": "point defect", "of": {"defect": "Nb vacancy", "site": ["Nb", "2i", 0.2137, 0.0973, 0.3447]}, "method": {"name": "HSE06 supercell at one k-point, with the atoms held where r²SCAN+rVV10 left them after a search in PBEsol, and corrected for its size", "program": "VASP 6.6.1, with our DFT code for the band gap and the permittivities, and pydefect 0.10.1 for the correction", "known_error": "This sort of defect wasn't checked systematically, but donors' levels deeper than 0.1 eV were 0.3 eV from measured ones on average, and anion vacancies' 0.5 eV."}, "notes": ["Charges from +3 to −3 were calculated, in a supercell of 64 atoms whose images lie 11.4 Å apart. There, at one mean-value k-point, away from Γ, VASP relaxed 17 defect structures with PBEsol, and then, with r²SCAN+rVV10, the best at each charge that the defect held. A relaxation stops, often at its first step in the second functional, once it is predicted to gain under 4 meV more in the first or 8 meV in the second, and that gain is counted. One that runs out of steps may have up to 50 meV left. The size correction (after Kumagai and Oba) uses a static permittivity of 6.5 to 13.2 by axis. Of two sites it is on the one that is lowest at a charge of +1, by 0.03 eV in PBEsol. Its other charges were started only there, and on another site its levels may differ."], "caution": "Some of these results are doubtful; see the notes after them.", "values": {"host_band_gap_eV": 1.09, "stable_charges": null, "transition_levels": [{"charges": "+2/0", "above_valence_band_eV": null, "below_conduction_band_eV": null}, {"charges": "0/-2", "above_valence_band_eV": null, "below_conduction_band_eV": null}]}, "structure": {"cell": {"a": 4.995, "b": 6.755, "c": 9.184, "alpha": 90.07, "beta": 97.19, "gamma": 90.02}, "sites": [["Nb", "2i", 0.2137, 0.0973, 0.3447], ["Nb", "2i", 0.2166, 0.6492, 0.3537], ["S", "2i", 0.0244, 0.6229, 0.8127], ["S", "2i", 0.0352, 0.133, 0.837], ["S", "2i", 0.26, 0.3661, 0.544], ["S", "2i", 0.2651, 0.8856, 0.5633], ["S", "2i", 0.3661, 0.8678, 0.1564], ["S", "2i", 0.3779, 0.3764, 0.1857]], "relaxed_in": "r²SCAN+rVV10", "starting_structure": "a calculated one from the Materials Project"}, "ground_state": {"method": "r²SCAN+rVV10", "program": "our DFT code", "energy_above_hull_meV_per_atom": 21, "magnetic_order": "none"}, "notes_on_the_results": {"notes": ["VASP then ran HSE06 on five of the defect's structures and on the perfect cell, with the atoms held. Those are the states that were stable in r²SCAN or might become so, and the hybrid hasn't tested any other charge. The valence-band top is the perfect cell's highest level, moved by r²SCAN's step from its k-point to the true top, and the gap of 1.1 eV is HSE06's by our DFT code.", "As the Fermi level rises through the gap, the defect's charge seems to go from +2 to 0, then −2. (+2/0) isn't settled, and came out 0.52 eV above the valence-band top and 0.57 eV below the conduction-band bottom. It takes more than one electron at once (negative U), and there the charge +1 lies 0.12 eV higher. (0/−2) isn't settled: at a charge of −1, a further hole may well be held like the one before it, but this method can't show by how much. Whatever that state's energy, the charges 0 and −2 cross 0.63 eV above the valence-band top and 0.46 eV below the conduction-band bottom. The charge of 0 may not be stable at all, since the state at a charge of −1 may lie lower.", "Counting from the valence-band top, the study from r²SCAN+rVV10's energies, in the same gap, has (+2/0) unsettled at 0.62 eV; (0/−2) unsettled at 0.79 eV. Not all of that study's levels are settled.", "At a charge of 0, with one unpaired electron and 72% of the atoms' spin on five Nb and two S, its 8 nearest S (at first 2.45 to 2.64 Å away) move by up to 0.2 Å outwards and 0.3 Å inwards. At a charge of +2, with one unpaired electron and 59% of the atoms' spin on two S, its 8 nearest S (at first 2.45 to 2.64 Å away) move by up to 0.2 Å outwards and 0.2 Å inwards. At a charge of −2, with one unpaired electron and 70% of the atoms' spin on two S and one Nb, its 8 nearest S (at first 2.45 to 2.64 Å away) move by up to 0.2 Å outwards and 0.3 Å inwards.", "The study in r²SCAN has these doubts, which the hybrid hasn't tested. Two or more of the vacancy's holes can bond the anions around it in many ways, and the search began from few of those. In our tests on cations' vacancies a wider one lowered some states by over 1 eV, and changed the stable charges of 25 of 38, mostly by adding a positive one low in the gap. So at the charges that hold that many holes the energy may be too high, and a stable charge or a level may be missing or wrong.", "The remaining notes are on the crystal's structure and ground state.", "The crystal lies 21 meV per atom above another structure of this formula, one from the Materials Project in space group P2_1/m.", "In r²SCAN+rVV10, a gap as narrow as this crystal's is often half the real one, or less."]}, "run_times": {"this_property": ["Our DFT code, r²SCAN single point, 2 runs (16 atoms): 10 s (36 k-points) and 17 s (128 k-points) on 4 vCPUs.", "Our DFT code, r²SCAN single point with band energies, 2 runs (16 atoms, 84 k-points): 8 s (bands at 76 k-points) and 23 s (bands at 230 k-points) on 16 vCPUs.", "Our DFT code, r²SCAN single point with band energies, 3 runs (16 atoms): from 12 s (84 k-points, bands at 30 k-points) to 19 s (84 k-points, bands at 15 k-points) on 4 vCPUs, summing to 49 s.", "Our DFT code, HSE06 single point with band energies (16 atoms, 64 k-points, bands at 5 k-points): 87 s on 32 vCPUs (AMD EPYC).", "Our DFT code, r²SCAN DFPT Γ-point phonons, permittivity and Born charges with their ground state (16 atoms, 128 k-points, further k-points of its own for the field's response): 3.3 min on 16 vCPUs (AMD EPYC).", "pydefect, finite-size charge corrections, 23 runs: 2 to 3 s each on 4 vCPUs (AMD EPYC), summing to 49 s.", "Its runs, timed or not, include those on the perfect crystal, and the semilocal search for the defect's structures."]}}